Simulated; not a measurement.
{"formula": "As2Se2S", "space_group": "C2/m", "property": "point defect", "of": {"defect": "Se on As's site", "site": ["As", "4i", 0.1076, 0, 0.4223]}, "method": {"name": "r²SCAN+rVV10 supercell at one k-point, searched from several starting structures in PBEsol, corrected for its size, and set against HSE06's band edges", "program": "VASP 6.6.1, with our DFT code for the band edges and the permittivity, and pydefect 0.10.1 for the correction", "known_error": "This sort of defect wasn't checked systematically, but donors' levels deeper than 0.1 eV were 0.4 eV from measured ones on average, and anion vacancies' 0.6 eV; formation energies were 0.5 eV off for Schottky and Frenkel pairs, nearly all in halides, and a like calculation of neutral oxygen vacancies was 0.8 eV off."}, "notes": ["Charges from +1 to −3 were calculated, in a supercell of 50 atoms whose images lie 9.5 Å apart. There, at one mean-value k-point, away from Γ, VASP relaxed 21 defect structures with PBEsol, and then, with r²SCAN+rVV10, the best at each charge that the defect held. A relaxation stops, often at its first step in the second functional, once it is predicted to gain under 4 meV more in the first or 8 meV in the second, and that gain is counted. One that runs out of steps may have up to 50 meV left. The size correction (after Kumagai and Oba) uses a static permittivity of 11 to 180 by axis. Of two sites it is on the one that is lowest at a charge of +1, by 0.17 eV in PBEsol. Its other charges were started only there, and on another site its levels may differ."], "caution": "Some of these results are doubtful; see the notes after them.", "structure": {"cell": {"a": 13.73, "b": 3.672, "c": 9.455, "beta": 95.85}, "sites": [["As", "4i", 0.1076, 0, 0.4223], ["As", "4i", 0.2938, 0, 0.8689], ["Se", "4i", 0.2672, 0, 0.3302], ["Se", "4i", 0.4758, 0, 0.7204], ["S", "4i", 0.1431, 0, 0.9568]], "relaxed_in": "r²SCAN+rVV10", "starting_structure": "a calculated one, made by putting other elements into a structure from the Materials Project or the Crystallography Open Database and relaxing it with the learned potential PET-OMat"}, "values": {"host_band_gap_eV": 1.11, "stable_charges": [1, 0, -1, -3], "transition_levels": [{"charges": "+1/0", "above_valence_band_eV": 0.37, "below_conduction_band_eV": 0.73}, {"charges": "0/-1", "above_valence_band_eV": 0.48, "below_conduction_band_eV": 0.62}, {"charges": "-1/-3", "above_valence_band_eV": 0.69, "below_conduction_band_eV": 0.42}], "formation_energy_with_fermi_level_at_valence_band_top_eV": {"+1": 0.3, "0": 0.68, "-1": 1.16, "-2": 2.0, "-3": 2.54}, "formation_energy_with_fermi_level_in_mid_gap_eV": 0.61, "growth_for_these_energies": {"favours_the_defect": "most", "chemical_potentials_from_elements_at_0_K_eV": {"Se": 0.0, "As": -0.34}, "in_equilibrium_with": ["the phases into which the crystal would decompose, in its place", "elemental Se", "solid As₂Se₃ from the Materials Project"]}, "opposite_growth": {"chemical_potentials_from_elements_at_0_K_eV": {"Se": -0.2, "As": -0.04}, "in_equilibrium_with": ["the phases into which the crystal would decompose, in its place", "solid As₂Se₃ from the Materials Project", "solid As₂SeS₂ from our own calculations", "solid As₄S₄ from the Materials Project"], "adds_to_formation_energy_eV": 0.5}, "unpaired_electrons": {"+1": 0, "0": 1, "-1": 0, "-3": 0}, "capture_of_a_carrier": {"charge_before": -2, "captures": "electron", "zero_phonon_line_eV": 0.57, "relaxation_energy_eV": 0.36, "mean_phonon_energy_meV": 18, "huang_rhys_factor": 19.9, "classical_barrier_to_nonradiative_capture_eV": 0.03, "emission_peak_if_radiative_eV": null, "emission_width_at_300_K_eV": null}}, "ground_state": {"method": "r²SCAN+rVV10", "program": "our DFT code", "energy_above_hull_meV_per_atom": 36, "magnetic_order": "none"}, "notes_on_the_results": {"notes": ["Aligned by the mean electrostatic potential, HSE06's valence-band top lies 0.15 eV below r²SCAN+rVV10's, and its conduction-band bottom 0.18 eV above r²SCAN+rVV10's, whose gap is 0.77 eV with the supercell's settings. Unless it is said below, a deep level stays put while those edges move, so its depth changes by that edge's shift.", "The level (−1/−3) takes more than one electron at once (negative U), and there the charge −2 lies 0.15 eV higher.", "At a charge of +1, it has 3 Se at 2.42 to 2.45 Å, where As had 3 Se at 2.44 to 2.49 Å, and lies 0.3 Å off the site. At a charge of 0, with one unpaired electron and 64% of the atoms' spin on two Se, it has 2 Se at 2.34 to 2.40 Å, where As had 3 Se at 2.44 to 2.49 Å (of which 1 Se is now 2.96 Å away), and lies 0.3 Å off the site. At a charge of −1, it has 3 Se at 2.39 to 2.58 Å, where As had 3 Se at 2.44 to 2.49 Å, and lies 0.8 Å off the site. At a charge of −3, it has 2 Se at 2.46 to 2.63 Å and 1 As at 2.51 Å, where As had 3 Se at 2.44 to 2.49 Å (of which 1 Se is now 3.49 Å away), and lies 1.1 Å off the site.", "These energies put the crystal 36 meV per atom above its competing phases of other formulas, so it is taken as level with them, which narrows the chemical potentials' range or fixes them.", "At a charge of −2 the defect can capture an electron from the conduction-band bottom, which frees 0.57 eV. The atoms then move, by 5.3 amu^½ Å in mass-weighted distance, and give 0.36 eV to phonons, so the emission peaks at 0.21 eV. Of that relaxation, 0.04 eV is the correction for the cell's size, mostly for the ions' polarisation beyond it. The motion and its forces are only those within the cell. By the forces that set off that motion, the phonons' mean energy is 18 meV, and so the Huang–Rhys factor is 20. That makes the band 0.19 eV wide at half its height in the cold, and 0.33 eV at 300 K. The two states' parabolas cross 0.03 eV up, which is the classical barrier to capture without light. Any error in HSE06's gap passes into these energies. This capture is at the level (−2/−3), 0.54 eV above the valence-band top and 0.57 eV below the conduction-band bottom. That isn't among the levels above, since the state at a charge of −2 misses being stable by 0.15 eV where it comes nearest. In that state, with one unpaired electron and 62% of the atoms' spin on three Se, it has 2 Se at 2.50 Å and 1 As at 2.60 Å, where As had 3 Se at 2.44 to 2.49 Å (of which 1 Se is now 3.44 Å away), and lies 1.0 Å off the site. Stiff modes rule the phonons' mean energy, so the Huang–Rhys factor is a lower bound. By these energies so much of what the capture frees goes to phonons that it would hardly give light, so its peak and width are only for information. In our tests in GaN, this method's emission peaks were 0.15 to 0.9 eV too low.", "With the Fermi level less than 0.26 eV below the conduction-band bottom its energy is below zero, so it would form until it had pushed the Fermi level back.", "The charge 0 is stable by only 0.05 eV, which is within this method's error, so it may not be stable at all. Only the nearest neighbours are listed, so longer bonds may be left out.", "The remaining notes are on the crystal's structure and ground state.", "Another structure of this formula, one from our own calculations in space group P1, whose strongest bonds, judged by their lengths, form layers, lies 34 meV per atom below the crystal.", "At its size, the gap in r²SCAN+rVV10 is typically 20 to 40% too narrow, by our tests, and can be under half the real one."]}, "run_times": {"this_property": ["Our DFT code, r²SCAN single point, 2 runs (10 atoms): 9 s (40 k-points) and 16 s (160 k-points) on 4 vCPUs (AMD EPYC).", "Our DFT code, r²SCAN single point with band energies (10 atoms, 108 k-points, bands at 159 k-points): 14 s on 16 vCPUs (AMD EPYC).", "Our DFT code, r²SCAN single point with band energies, 4 runs (10 atoms): from 14 s (108 k-points, bands at 20 k-points) to 19 s (96 k-points, bands at 4 k-points) on 4 vCPUs (AMD EPYC), summing to 66 s.", "Our DFT code, HSE06 single point with band energies (10 atoms, 81 k-points, bands at 10 k-points): 3.9 min on 16 vCPUs (AMD EPYC).", "Our DFT code, r²SCAN DFPT Γ-point phonons, permittivity and Born charges with their ground state (10 atoms, 108 k-points, 525-point k-mesh for the density and further k-points of its own for the field's response): 4.3 min on 16 vCPUs (AMD EPYC).", "Our DFT code, r²SCAN DFPT Γ-point phonons with their ground state (10 atoms, 432 k-points): 2.0 min on 16 vCPUs (AMD EPYC).", "pydefect, finite-size charge corrections, 24 runs: 3 to 4 s each on 4 vCPUs (AMD EPYC), summing to 86 s.", "Its runs, timed or not, include those on the perfect crystal, and any on an element, but not those behind its hull of competing phases."]}}